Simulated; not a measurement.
{"material": "amorphous Si₇₀La₁₃Zr₁₀P₇ oxide", "family": "silicate glasses and oxynitrides", "design": {"base": "Si", "second": "La", "second_percent": 13, "third": "P", "third_percent": 7, "fourth": "Zr", "fourth_percent": 10, "nitrogen": 0}, "nominal_atomic_percent": {"La": 4.38, "O": 66.33, "P": 2.36, "Si": 23.57, "Zr": 3.37}, "method": "One cell of this glass, which learned potentials quenched from the melt and DFT then relaxed. One cell's values scatter about the glass's. Springs kept the hot anions from pairing. So fast a quench leaves more disorder than a real glass has, and the composition may really crystallise or unmix. VASP then calculated the cells in r²SCAN+rVV10 at one k-point, without spin. A learned potential proposes how the ions follow a strain or a field, and directions in which it slides are pinned. That can leave one cell's modulus a fifth too high. The moduli are Voigt's averages, an upper bound. Neighbours are counted within 1.32 times the cation's usual distance to its three nearest anions, and their means are over the cations. The mean bond length averages each kind of bond's median. The formation energy is from the elements' crystals and molecules, with no correction. The electrons' responses are plain r²SCAN's. The spectrum is of independent electrons on a finer mesh, with the empty bands raised by HSE06's shift. Tauc's line is fitted where α is 30,000 to 200,000 per cm, and no gap is given where it ends well below the cells' lowest transitions. The index is at 633 nm, from ε∞ in a finite field, with that spectrum's dispersion.", "check_against_measurements": {"summary": "Against measurements on dense films and bulk glasses of oxides and oxynitrides, this method's mean error, and its root-mean-square error in a change, were: density 1% low and 5% (45 cases); Young's modulus 18% low and 21% (29 cases); index 1% high and 3% (34 cases); dielectric constant κ 3% low and 37% (76 cases); Tauc gap 13% low and 23% (31 cases, and 1 with no value). Over amorphous materials of all sorts, they were 1% high and 2% for 50 bond lengths, and 1% high and 13% for 53 coordination numbers. No formation energy or thermal conductivity was compared.", "properties": {"density": {"bar": "met", "least_change_taken_as_resolved": "12%"}, "Young's modulus": {"bar": "missed, with an error in a change of 21% (23% among films), against a bar of 11% and 64% for predicting no change", "least_change_taken_as_resolved": "26%"}, "refractive index": {"bar": "missed, with an error in a change of 4.1% among films, against a bar of 3.5% and 19% for predicting no change", "least_change_taken_as_resolved": "7%"}, "dielectric constant κ": {"bar": "missed, with an error in a change of 37% (45% among films), against a bar of 15% and 90% for predicting no change", "least_change_taken_as_resolved": "45%"}, "Tauc gap": {"bar": "missed, with an error in a change of 23%, against a bar of 9% and 39% for predicting no change", "least_change_taken_as_resolved": "26%"}, "mean bond length": {"bar": "missed, with an error in a change of 2.7% among films, against a bar of 2% and 22% for predicting no change", "least_change_taken_as_resolved": "4%"}, "mean coordination number": {"bar": "missed, with an error in a change of 13% (15% among films), against a bar of 10% and 69% for predicting no change", "least_change_taken_as_resolved": "17%"}}}, "atoms_in_the_cell": {"La": 4, "O": 65, "P": 2, "Si": 23, "Zr": 4}, "density_g_per_cm3": 3.305, "youngs_modulus_gpa": 69.272, "mean_coordination": 4.545, "mean_bond_length_angstrom": 1.851, "formation_energy_ev_per_atom": -3.109, "static_dielectric_constant": 7.42, "refractive_index": 1.657, "tauc_gap_ev": 6.102, "bulk_modulus_gpa": 46.422, "shear_modulus_gpa": 27.68, "electronic_dielectric_constant": 2.702, "hse06_gap_between_levels_at_gamma_ev": 5.681, "failures": [], "structure_from_the_learned_potential": {"cubic_cell_side_angstrom": 11.046, "positions_angstrom": {"La": [[7.064, 9.367, 3.048], [10.871, 4.317, 0.829], [9.679, 7.477, 5.741], [2.192, 5.251, 4.552]], "O": [[5.093, 2.307, 8.415], [10.503, 10.908, 1.286], [4.242, 0.117, 3.275], [9.535, 2.825, 5.223], [2.96, 2.394, 9.898], [2.264, 7.306, 3.703], [2.067, 1.313, 3.152], [8.473, 5.957, 1.405], [9.897, 7.249, 8.168], [4.078, 5.183, 2.512], [7.067, 5.146, 8.189], [8.444, 9.855, 5.108], [4.455, 0.212, 9.84], [0.138, 8.199, 2.407], [10.889, 2.863, 10.178], [3.531, 4.445, 8.238], [9.58, 2.228, 1.461], [6.406, 3.445, 6.097], [5.336, 8.446, 10.149], [1.271, 2.755, 5.175], [0.796, 0.481, 6.099], [5.202, 9.312, 7.688], [3.049, 10.265, 5.541], [0.063, 2.515, 7.579], [0.754, 9.163, 4.833], [2.888, 0.536, 0.838], [0.757, 3.6, 2.862], [3.758, 7.098, 0.738], [8.543, 8.638, 0.989], [10.61, 1.174, 3.507], [1.209, 9.402, 7.425], [9.432, 5.151, 9.487], [6.349, 7.117, 1.039], [7.062, 0.665, 9.333], [4.901, 3.331, 4.033], [8.702, 2.971, 8.568], [7.265, 4.153, 10.533], [6.95, 1.581, 4.336], [2.966, 8.839, 9.226], [7.937, 0.722, 6.852], [10.421, 6.979, 10.723], [9.084, 4.61, 3.348], [7.242, 7.494, 6.296], [6.567, 5.477, 3.649], [2.007, 5.1, 0.785], [8.537, 0.263, 2.764], [1.873, 0.152, 9.359], [5.67, 2.162, 10.967], [4.32, 6.892, 8.25], [8.081, 7.126, 9.977], [5.195, 9.265, 1.682], [2.66, 2.149, 7.281], [8.213, 9.651, 8.184], [4.74, 1.252, 5.617], [6.279, 3.768, 1.826], [4.627, 4.662, 0.028], [8.561, 5.292, 5.774], [4.554, 5.579, 6.021], [0.485, 9.206, 10.061], [9.724, 0.702, 8.929], [5.662, 9.883, 4.981], [10.907, 5.379, 5.043], [2.123, 9.782, 2.575], [8.383, 7.31, 3.647], [2.129, 6.09, 6.687]], "P": [[9.533, 6.711, 9.5], [9.77, 0.918, 2.123]], "Si": [[8.027, 4.309, 9.127], [1.602, 9.633, 9.002], [3.557, 5.806, 7.323], [3.525, 5.499, 0.939], [5.628, 1.302, 9.592], [8.287, 0.201, 8.37], [4.403, 10.891, 4.88], [5.441, 4.448, 3.008], [8.102, 5.853, 3.028], [9.615, 4.399, 4.905], [1.209, 1.978, 6.615], [10.176, 2.284, 8.896], [1.397, 8.572, 3.371], [3.009, 0.815, 10.301], [5.046, 8.077, 0.647], [3.552, 2.869, 8.444], [7.868, 7.22, 0.555], [0.881, 2.243, 3.656], [4.463, 8.413, 8.79], [1.507, 10.072, 5.983], [2.877, 0.147, 2.4], [5.766, 2.403, 5.089], [5.919, 3.708, 0.258]], "Zr": [[6.583, 5.439, 6.324], [10.566, 8.936, 0.698], [8.672, 0.962, 4.992], [6.915, 9.381, 6.643]]}}, "structure_relaxed_by_dft": {"cubic_cell_side_angstrom": 11.026, "positions_angstrom": {"La": [[7.031, 9.378, 3.015], [10.841, 4.324, 0.813], [9.648, 7.484, 5.735], [2.2, 5.25, 4.545]], "O": [[5.099, 2.306, 8.409], [10.505, 10.883, 1.292], [4.224, 0.139, 3.282], [9.543, 2.824, 5.211], [2.959, 2.38, 9.881], [2.298, 7.316, 3.714], [2.069, 1.362, 3.09], [8.431, 5.941, 1.398], [9.883, 7.244, 8.16], [4.07, 5.169, 2.508], [7.041, 5.142, 8.179], [8.427, 9.834, 5.103], [4.455, 0.197, 9.806], [0.139, 8.155, 2.413], [10.884, 2.858, 10.16], [3.532, 4.442, 8.236], [9.571, 2.223, 1.457], [6.408, 3.433, 6.09], [5.33, 8.426, 10.128], [1.293, 2.745, 5.161], [0.791, 0.477, 6.1], [5.172, 9.328, 7.671], [3.035, 10.23, 5.533], [0.073, 2.531, 7.56], [0.732, 9.147, 4.824], [2.883, 0.503, 0.817], [0.728, 3.641, 2.881], [3.738, 7.087, 0.733], [8.53, 8.636, 0.98], [10.608, 1.174, 3.499], [1.196, 9.356, 7.406], [9.412, 5.144, 9.457], [6.329, 7.141, 1.067], [7.068, 0.661, 9.325], [4.884, 3.303, 4.035], [8.695, 2.963, 8.54], [7.261, 4.126, 10.514], [6.938, 1.556, 4.322], [2.952, 8.787, 9.212], [7.94, 0.74, 6.841], [10.388, 6.959, 10.715], [9.057, 4.61, 3.352], [7.214, 7.479, 6.3], [6.544, 5.463, 3.662], [2.006, 5.079, 0.77], [8.537, 0.264, 2.758], [1.874, 0.134, 9.313], [5.662, 2.138, 10.965], [4.352, 6.881, 8.202], [8.058, 7.113, 9.955], [5.144, 9.281, 1.671], [2.672, 2.142, 7.264], [8.201, 9.629, 8.162], [4.74, 1.234, 5.637], [6.276, 3.756, 1.836], [4.635, 4.654, 0.027], [8.543, 5.284, 5.78], [4.524, 5.533, 5.988], [0.467, 9.18, 10.036], [9.728, 0.697, 8.908], [5.642, 9.846, 4.965], [10.885, 5.401, 5.043], [2.093, 9.786, 2.583], [8.346, 7.308, 3.635], [2.119, 6.085, 6.691]], "P": [[9.511, 6.699, 9.483], [9.767, 0.917, 2.116]], "Si": [[8.01, 4.294, 9.102], [1.591, 9.591, 8.981], [3.553, 5.792, 7.308], [3.522, 5.483, 0.933], [5.629, 1.291, 9.581], [8.287, 0.201, 8.354], [4.388, 10.865, 4.88], [5.426, 4.427, 3.015], [8.07, 5.846, 3.024], [9.605, 4.402, 4.905], [1.217, 1.976, 6.604], [10.171, 2.283, 8.877], [1.395, 8.557, 3.374], [3.004, 0.796, 10.265], [5.017, 8.077, 0.647], [3.555, 2.866, 8.432], [7.842, 7.217, 0.552], [0.881, 2.264, 3.638], [4.457, 8.398, 8.768], [1.494, 10.044, 5.975], [2.87, 0.158, 2.386], [5.762, 2.382, 5.092], [5.919, 3.687, 0.266]], "Zr": [[6.561, 5.435, 6.311], [10.553, 8.914, 0.705], [8.673, 0.962, 4.979], [6.888, 9.367, 6.631]]}}, "run_times": ["melt and quench on the learned potential PET-MAD-S 1.6 (with VASP's single points, to correct its pressure), 6 runs (98 to 101 atoms): 7,272 to 8,296 s each on 4 vCPUs (AMD EPYC).", "r²SCAN+rVV10 relaxation in VASP, 6 runs (98 to 101 atoms): 253 to 1,716 s each on 16 vCPUs (AMD EPYC, Intel Xeon).", "r²SCAN response to a field in VASP, 4 runs (98 to 101 atoms): 1,980 to 3,247 s each on 16 vCPUs (AMD EPYC).", "r²SCAN response to a field in VASP (again, by damped steps, as the Born charges had missed their sum rule), 2 runs (98 to 101 atoms): 2,597 to 2,627 s each on 16 vCPUs (AMD EPYC).", "r²SCAN+rVV10 force constants in VASP, 4 runs (98 to 101 atoms): 739 to 977 s each on 16 vCPUs (AMD EPYC, Intel Xeon).", "r²SCAN+rVV10 elastic constants in VASP, 5 runs (98 to 101 atoms): 1,084 to 1,891 s each on 16 vCPUs (AMD EPYC, Intel Xeon).", "HSE06 levels in VASP, 4 runs (98 to 101 atoms): 201 to 269 s each on 16 vCPUs (AMD EPYC).", "r²SCAN optical spectrum in VASP, 4 runs (98 to 101 atoms): 858 to 1,081 s each on 16 vCPUs (AMD EPYC, Intel Xeon)."]}